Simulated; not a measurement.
{"film": "amorphous In–Ga–Zn oxide (In:Ga:Zn = 3:1:1)", "defect": "one H in an oxygen vacancy", "method": "Plane-wave PAW DFT in VASP 6.6.1, with the potentials In_d, Ga_d_GW, Zn, O and H, at 450 eV, in a periodic amorphous cell of about 72 metal atoms, made self-consistent at the one k-point (¼, ¼, ¼). Each run begins with a rough one in PBEsol, which in a charged cell gives a BRMIX warning, as it starts from neutral atoms. Every run is a single point at a structure that r²SCAN relaxed in our DFT code, in a cell that a learned potential had quenched. A defect's structure is a minimum from a search about one site. It needn't be the lowest there, nor its charge the stable one. The cell has one defect for about 100 O, and a uniform background cancels any charge. Its O are matched to the perfect film's by the least movement, which also names any vacant site, and a distance from the defect is from the nearest of that site and its H. r²SCAN and LAK are meta-GGAs, and HSE06 is a screened hybrid. A shift is a core electron's binding energy, as XPS sees it, less its element's mean in the perfect cell. An initial-state shift has no hole, and is that of the depth of r²SCAN's 1s level, for the metals too. A shift with the hole comes from the cost in total energy of taking an electron from one atom's O 1s, In 3d, Ga 2p or Zn 2p shell and out of the cell, while the valence electrons relax, without spin, and the atoms and the other core electrons are held. That cost less the 1s level's depth is set against its mean over eight O, or two atoms of that metal, drawn at random from the perfect cell, and the difference is added to the initial-state shift. A defect's cell is aligned with the perfect one on the levels of the half of the atoms that lie furthest from the defect. The atoms described are any hydroxyl's O, the nearest metal to any H on metal and, where electrons are trapped, the nearby metal or pair of metals whose spheres gain most s electrons in r²SCAN. Beside an H, those must also match the metals that hold the electrons in our DFT code. If that leaves no O or no metal, the most changed one is added, which is that within 4 Å whose 1s level the defect moves most, up or down. In, Ga and Zn count as bonded to O within 2.65, 2.35 and 2.5 Å, and to H within 2.45, 2.2 and 2.25, and H to O within 1.3.", "film's_making": "The film is modelled by 8 cubic, periodic and stoichiometric cells of 168 atoms, with no surface and no hydrogen of their own. A learned potential cooled each from a melt, at 10 K/ps from 1,900 to 700 K, at no pressure. r²SCAN relaxed the cells to zero pressure, though a cube keeps a shear stress of about 1 GPa, and aged them: it put a vacancy (neutral, and +2) or a proton at each O, or a hydride beside each metal atom, relaxed, undid that and relaxed again, and kept any form that was over 0.04 eV lower with no O–O or metal–metal bond. A wider search can still find lower ones. A sputtered or ALD film isn't made so, and its structure may differ.", "known_errors": "An initial-state shift can have the wrong sign beside a defect: in our first 450 or so defects, r²SCAN's hole added 0.4 to 1.0 eV at a hydroxyl, and took 0.3 to 1.0 eV from a metal with trapped electrons, 0.2 ± 0.1 from a hydride's metal and 0.1 ± 0.2 from an O beside a vacancy. Beside a charged defect that was alone, with no free carriers, the shifts would be roughly 0.2 eV higher for each positive charge and lower for each negative one, which can be 100% of them, and that isn't added. The few drawn atoms leave the zero of the shifts with a hole unsure by about 0.04 eV, or 8% of a shift of 0.5 eV. In five defects' cells, a cutoff of 600 eV or four k-points moved r²SCAN's shifts by at most 0.01 eV, or 2% of their mean size. Between gases, such shifts were within about 5% of those of PySCF with all electrons, though each metal had only two or three gases. No larger cell was tried, and no second code has repeated a film.", "lab_check": "Against hydroxyls' measured O 1s shifts in eight crystalline hydroxides and oxyhydroxides, r²SCAN's were 14% (0.16 eV) off on average, mostly too small, which passes our bar of 25%. LAK's and HSE06's were 12% off. In amorphous InGaZnO₄, ZnGa₂O₄ and ZnAl₂O₄, seven separations of O 1s from a metal's line, less the same in that metal's own oxide, were 92% (0.23 eV) off in r²SCAN, which misses that bar, though the sources themselves scatter by 0.1 to 0.3 eV. The shifts of metal–metal bonds in GaSe and InSe had the right sign and were 33% too small, but are too few for a test. No shift at a vacancy or a hydride was checked.", "series": "XPS shifts: single H atoms in oxygen vacancies in amorphous In–Ga–Zn oxide (In:Ga:Zn = 3:1:1)", "cell": {"name": "cell 1, site 95", "atoms_with_no_defect": "In42 Ga14 Zn14 O98", "side_Å": 13.01, "film's_density_g/cm³": 6.27}, "charge": "+1", "hydrogen_is": "H on metal", "metals_about_the_vacant_site_in_the_perfect_film": "In2Zn", "atoms_within_4_Å_of_the_defect_or_described_below,_by_their_numbers_in_this_cell,_xyz_in_Å": "the vacant site: -0.01 0.36 -0.09; H 167: 0.00 0.00 0.00; In 3: -0.94 -1.46 -0.46; In 18: -0.47 1.27 1.44; Zn 69: -0.39 1.17 -1.74; O 89: -1.56 1.87 -0.23; O 80: 1.30 -1.98 -0.14; O 127: 1.27 2.46 0.70; O 114: 1.24 0.24 -2.48; O 132: -1.48 -0.30 -2.53; O 108: 1.00 0.32 2.73; In 11: 2.17 -1.18 1.81; O 143: -3.02 -0.82 -0.03; O 124: -1.82 -0.12 2.59; In 13: 2.71 -1.06 -1.67; Zn 58: 3.06 1.60 0.49; O 164: -1.56 -2.75 1.25; O 142: -0.24 3.09 -2.10; Zn 64: -3.34 1.04 -0.47; O 116: 3.45 -0.32 0.20; Zn 67: 1.50 3.58 -1.09; Zn 60: 0.15 -0.96 -3.59; O 115: -1.19 -3.32 -1.28; O 92: 2.91 2.27 -1.61; O 82: -0.93 2.92 2.59; Ga 42: -1.97 3.49 -1.38; Ga 43: -3.06 -1.73 1.90", "about_this_form": ["The film doesn't go back once this defect is undone, so its changes include a lasting rearrangement."], "atoms": [{"line": "O 1s of atom 116", "is": "the most changed O within 4 Å", "neighbours_(and_how_many_O_each_metal_has)": "Zn at 1.98 Å (5 O), Zn at 2.12 Å (4 O), In at 2.14 Å (6 O), In at 2.23 Å (5 O)", "from_the_defect_Å": 3.48, "in_the_perfect_film": "Zn at 1.92 Å (5 O), In at 2.03 Å (5 O), In at 2.17 Å (5 O)", "moved_from_there_Å": 0.33, "initial-state_shift_in_r²SCAN_eV": 0.2, "of_which_the_change_from_the_perfect_film_eV": 0.38, "shift_with_the_hole_eV": {"r²SCAN": 0.0, "LAK": -0.01, "HSE06": -0.01}}, {"line": "In 3d of atom 3", "is": "the nearest metal to an H on metal", "neighbours": "O at 2.04, 2.22, 2.23, 2.32 and 2.43 Å; H at 1.80 Å; nearest metal Ga at 2.93 Å", "from_the_defect_Å": 1.8, "in_the_perfect_film": "O at 2.02, 2.05, 2.23, 2.24, 2.32 and 2.47 Å; nearest metal Ga at 2.95 Å", "moved_from_there_Å": 0.08, "initial-state_shift_in_r²SCAN_eV": 0.39, "of_which_the_change_from_the_perfect_film_eV": 0.45, "shift_with_the_hole_eV": {"r²SCAN": 0.12, "LAK": 0.14, "HSE06": 0.12}}], "other_atoms_within_4_Å": {"columns": "the atom (and its neighbours), its distance from the defect in Å, its initial-state shift in r²SCAN, and the change in that from the perfect film, in eV", "rows": ["In 18 (5 O and 1 H, was 6 O) 1.84 -0.25 0.28", "Zn 69 (4 O and 1 H, was 4 O) 1.88 0.41 0.24", "O 89 (InGaZn2, was In2GaZn) 2.17 -0.45 -0.04", "O 80 (In4) 2.37 0.30 0.10", "O 127 (In2Zn2) 2.59 -0.31 -0.17", "O 114 (In2Zn2) 2.69 0.49 -0.04", "O 132 (InGaZn2) 2.92 0.11 0.10", "O 108 (In3Zn) 2.92 0.31 0.18", "In 11 (5 O) 3.06 0.14 0.18", "O 143 (In2GaZn) 3.13 -0.21 -0.09", "O 124 (In3Ga) 3.17 -0.02 0.13", "In 13 (6 O, was 5 O) 3.35 0.38 -0.09", "Zn 58 (5 O) 3.36 -0.11 0.09", "O 164 (InGa2Zn) 3.40 0.16 0.02", "O 142 (InGaZn2) 3.40 0.52 -0.30", "Zn 64 (4 O) 3.42 -0.19 -0.03", "Zn 67 (5 O) 3.69 -0.14 -0.01", "Zn 60 (5 O, was 4 O) 3.72 -0.12 0.04", "O 115 (InGa2) 3.75 -0.36 -0.09", "O 92 (InZn3) 3.80 -0.17 -0.02", "O 82 (In3) 3.82 -0.36 0.17", "Ga 42 (5 O) 3.91 -0.06 -0.07", "Ga 43 (6 O) 4.00 -0.18 0.01"]}, "initial-state_shifts_in_r²SCAN_of_the_cell's_97_O": {"mean_change_from_the_perfect_film_of_the_14_within_4_Å_eV": 0.02, "greatest_eV": {"here": 0.99, "at_the_same_sites_in_the_perfect_film": 0.86}, "number_over_+0.8_eV": {"here": 1, "at_the_same_sites_in_the_perfect_film": 3}}, "rough_addition_to_the_shifts_beside_the_defect_if_it_were_alone,_with_no_background_or_free_carriers,_as_a_point_charge_in_the_film's_calculated_static_permittivity_eV": 0.19, "mean_seconds_for_one_hole_on_16_vCPUs,_with_the_last_two_starting_from_r²SCAN's_orbitals": {"the start in PBEsol": 226, "r²SCAN": 371, "LAK": 490, "HSE06": 2378}, "run_times": ["r²SCAN ground state, with core levels and field gradients, in VASP, 2 runs (168 atoms): 529 to 658 s each on 16 vCPUs (AMD EPYC, Intel Xeon).", "single points with a core hole in r²SCAN, then LAK, then HSE06, in VASP, 2 runs (168 atoms): 3,383 to 3,548 s each on 16 vCPUs (Intel Xeon).", "LAK ground state, with core levels and field gradients, in VASP (168 atoms): 859 s on 16 vCPUs (AMD EPYC).", "HSE06 ground state, with core levels and field gradients, in VASP (168 atoms): 3,793 s on 16 vCPUs (AMD EPYC)."]}